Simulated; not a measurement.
{"material": "ErSb on AlGaSb₂(001)", "family": "semiconductors under one contact", "design": {"semiconductor": "AlGaSb2", "face": "(001)", "contact": "ErSb"}, "name": "ErSb on AlGaSb₂(001)", "semiconductor": "AlGaSb2", "semiconductor_face": "(001)", "contact": "ErSb", "contact_structure": "rock salt", "contact_space_group": "Fm-3m", "spin": "none, so any magnetic order is left out", "terminating_element": null, "segregated_element": null, "method": "Periodic cells of alternating semiconductor and contact, each with two interfaces and its own orientation of the contact, which takes the strain. The learned potential PET-MAD chose each cell's endings and arrangement. Our DFT code then relaxed all but the semiconductor's middle in r²SCAN (PAW, 480 eV). A barrier joins r²SCAN's Fermi level to the bulk's HSE06 band edges through the electrostatic potential in that middle, with spin–orbit coupling in the valence edge. It and the interface energy are means of the cell's two interfaces. The interface energy is against the bulk semiconductor and the strained contact, whose strain energy is the learned potential's, at the chemical potentials given, which are in the middle of any range that is left free, and against the pure element for any added atoms. That with no reservoir has each cell at the potentials that favour it least, of those that the two crystals allow with the difference between the two mixed elements held as given. A relaxation has settled once its forces are under 0.12 eV/Å and the next step promises under 0.03 eV, or once they are under 0.35 eV/Å and two steps have gained under 0.03 eV.", "check_against_measurements": {"summary": "The calculated electron barriers were compared with 84 published values, for cleanly laid metals and a few silicides on 16 semiconductors, and their difference between two semiconductors under one contact was 0.42 eV off (root mean square), or 0.38 eV without two partly finished cases. Diamond, SiC, GaN and ZnO were then set aside, as their barriers had been 0.6 to 1.2 eV off in separate checks of changing the contact, and on the other eleven it was 0.30 eV off, against 0.58 eV for predicting none, with barriers that were 0.16 eV too low on average, and nearly 0.4 eV on ZnS, ZnTe and CdTe. The difference between two contacts on one III–V crystal was worse than predicting none, and so was that between two nitrides or other such compounds on Si or Ge. On Ge, counting a later comparison, six of the seven contacts that were calculated under 0.35 eV measure 0.49 to 0.60. The ordered alloys, InAs, GaSb, AlSb, AlP, BP, BAs, BeTe, CdSe, the polar faces of CdS, compound contacts on any of these but Si and Ge, hole barriers, interface energies and the effect of changing the face are unchecked.", "properties": {"electron barrier": {"bar": "missed, with an error in a change of 0.42 eV, against a bar of 0.40 and 1.50 for predicting no change, once two partly finished cases are counted", "least_change_taken_as_resolved": "0.45 eV"}}, "failed": {"a barrier's change between two contacts on one III–V crystal": "an error in a change of 0.22 eV, against a bar of 0.40 and 0.17 for predicting no change", "a barrier's change between two nitrides or other such compounds on Si or Ge": "an error in a change of 0.36 eV, against a bar of 0.40 and 0.26 for predicting no change"}}, "known_limit": "Where our DFT code holds a lanthanide's 4f shell in the core, it uses pslibrary's PAW files with an added f projector. That projector was set by agreement with VASP, so a repeat in VASP isn't wholly independent.", "notes": ["with one cell, the barrier is that of the arrangement found, and another search could give a different one", "the 4f electrons of Er are held in the core, as for a trivalent atom", "every interface is clean and at 0 K; the search lets the outer 3 to 4 Å of each crystal mix, which for a reactive metal can take up most or all of the contact, as that may be only 11 Å thick", "the search is short and can miss the lowest arrangement, and the barriers have no image lowering or band bending", "the k-mesh is shifted to leave out the zone's centre, so states at a band's very edge aren't sampled; a negative barrier means that the Fermi level lies in the band, and its size is rough", "VASP supplied the band edges' small steps from the k-mesh to the true extrema, and the spin–orbit shift", "the learned potential was given Y in place of Er", "the two mixed elements' chemical potentials differ as the energies of formation of AlSb and GaSb do, or as nearly as the contact allows", "AlGaSb₂ is an ordered crystal, which stands for the alloy with equal parts", "a parent compound's calculated gap is 0.2 to 0.4 eV too narrow, so this crystal's is probably narrower than the real alloy's"], "caution": "Some of these results are doubtful; see the notes after them.", "electron_barrier_eV": 0.83, "hole_barrier_eV": 0.02, "hse06_band_gap_eV": 0.85, "interface_energy_J_per_m2": 0.52, "interface_energy_with_no_reservoir_J_per_m2": 0.52, "values_are": "means over the cells", "cells_without_a_result": 0, "barrier_standard_error_eV": 0.14, "barrier_standard_error_is": "from the 0.14 eV by which such a contact's cells usually scatter", "chemical_potentials_against_the_elements_eV": {"Al": -0.3, "Ga": -0.23, "Sb": -0.23, "Er": -2.45}, "cells": [{"contact_face": "(100)", "contact_strains_percent": [0.5, 0.5], "area_angstrom2": 38.0, "formula": "Al8Er10Ga8Sb26", "electron_barrier_eV": 0.83, "hole_barrier_eV": 0.02, "interface_energy_J_per_m2": 0.52, "k_mesh": [4, 4, 1], "largest_force_eV_per_angstrom": 0.066, "relaxation_settled": true, "thickest_mixed_layer_angstrom": 0.0, "contact_atoms": 20, "contact_atoms_over_3.6_angstrom_from_the_semiconductors": 12, "structure_from_the_learned_potential": {"lattice_angstrom": [[4.358, 4.358, 0.0], [-4.358, 4.358, 0.0], [-2.169, -2.207, 40.175]], "species": ["Er", "Er", "Sb", "Sb", "Ga", "Sb", "Sb", "Al", "Al", "Sb", "Sb", "Ga", "Ga", "Sb", "Sb", "Al", "Al", "Sb", "Sb", "Ga", "Ga", "Sb", "Sb", "Al", "Al", "Sb", "Sb", "Ga", "Ga", "Sb", "Sb", "Al", "Al", "Sb", "Sb", "Ga", "Sb", "Sb", "Er", "Er", "Er", "Er", "Sb", "Sb", "Er", "Er", "Sb", "Sb", "Er", "Er", "Sb", "Sb"], "cartesian_positions_angstrom": [[-2.268, 4.368, -15.461], [2.266, 4.366, -15.46], [-0.001, 6.465, -15.326], [-0.003, 2.271, -15.329], [-0.002, 4.365, -13.296], [-2.445, 4.362, -12.318], [2.443, 4.36, -12.322], [-2.178, 6.541, -10.787], [2.18, 6.54, -10.788], [0.001, 2.199, -9.23], [0.001, 6.518, -9.23], [-0.001, -0.0, -7.716], [-0.001, 4.358, -7.687], [2.179, 4.358, -6.152], [-2.179, 4.358, -6.152], [2.179, 2.179, -4.608], [2.179, 6.537, -4.608], [0.0, 6.537, -3.064], [0.0, 2.179, -3.064], [0.0, 0.0, -1.532], [0.0, 4.358, -1.532], [2.179, 4.358, 0.0], [-2.179, 4.358, 0.0], [2.179, 2.179, 1.544], [2.179, 6.537, 1.544], [0.0, 6.537, 3.088], [0.0, 2.179, 3.088], [0.0, 0.0, 4.62], [0.0, 4.358, 4.62], [2.179, 4.358, 6.152], [-2.179, 4.358, 6.152], [2.176, 2.179, 7.709], [2.177, 6.537, 7.708], [-0.003, 2.439, 9.243], [-0.002, 6.272, 9.243], [-4.355, 4.354, 10.226], [2.267, 4.356, 12.261], [-2.263, 4.356, 12.257], [0.004, 6.442, 12.383], [0.003, 2.269, 12.386], [-2.23, 4.356, 15.425], [2.236, 4.358, 15.427], [0.003, 2.226, 15.461], [0.0, 6.489, 15.461], [0.0, 6.524, 18.549], [0.013, 2.179, 18.55], [2.191, 4.359, 18.552], [-2.183, 4.345, 18.552], [-2.173, 4.294, 21.676], [2.188, 4.403, 21.672], [0.053, 2.171, 21.641], [-0.041, 6.526, 21.64]]}, "structure_relaxed_in_r2scan": {"lattice_angstrom": [[4.358, 4.358, 0.0], [-4.358, 4.358, 0.0], [-2.168, -2.191, 40.075]], "species": ["Er", "Er", "Sb", "Sb", "Ga", "Sb", "Sb", "Al", "Al", "Sb", "Sb", "Ga", "Ga", "Sb", "Sb", "Al", "Al", "Sb", "Sb", "Ga", "Ga", "Sb", "Sb", "Al", "Al", "Sb", "Sb", "Ga", "Ga", "Sb", "Sb", "Al", "Al", "Sb", "Sb", "Ga", "Sb", "Sb", "Er", "Er", "Er", "Er", "Sb", "Sb", "Er", "Er", "Sb", "Sb", "Er", "Er", "Sb", "Sb"], "cartesian_positions_angstrom": [[-2.24, 4.364, -15.419], [2.238, 4.366, -15.419], [-0.002, 6.482, -15.338], [-0.0, 2.247, -15.338], [-0.001, 4.363, -13.259], [-2.417, 4.361, -12.315], [2.416, 4.361, -12.316], [-2.179, 6.54, -10.757], [2.18, 6.54, -10.757], [0.0, 2.188, -9.21], [0.0, 6.531, -9.21], [0.0, 0.001, -7.687], [0.0, 4.359, -7.675], [2.179, 4.358, -6.152], [-2.179, 4.358, -6.152], [2.179, 2.179, -4.608], [2.179, 6.537, -4.608], [0.0, 6.537, -3.064], [0.0, 2.179, -3.064], [0.0, 0.0, -1.532], [0.0, 4.358, -1.532], [2.179, 4.358, 0.0], [-2.179, 4.358, 0.0], [2.179, 2.179, 1.544], [2.179, 6.537, 1.544], [0.0, 6.537, 3.088], [0.0, 2.179, 3.088], [0.0, 0.0, 4.62], [0.0, 4.358, 4.62], [2.179, 4.358, 6.152], [-2.179, 4.358, 6.152], [2.181, 2.179, 7.701], [2.181, 6.537, 7.701], [0.002, 2.415, 9.261], [0.002, 6.297, 9.261], [-4.354, 4.356, 10.206], [2.244, 4.356, 12.29], [-2.234, 4.355, 12.292], [0.005, 6.477, 12.371], [0.006, 2.234, 12.371], [-2.199, 4.352, 15.427], [2.214, 4.355, 15.426], [0.01, 2.203, 15.439], [0.005, 6.504, 15.44], [0.004, 6.528, 18.52], [0.012, 2.176, 18.52], [2.193, 4.358, 18.519], [-2.176, 4.346, 18.519], [-2.171, 4.323, 21.611], [2.19, 4.375, 21.611], [0.038, 2.172, 21.595], [-0.018, 6.527, 21.596]]}}], "notes_on_the_results": {"notes": ["along (001) this ordered alloy is a stack of pure planes, and the search tried only three of each face's four endings, so which parent compound's layer meets the contact, and a surplus of up to a plane, may come from that limit or from only a slight preference"]}, "run_times": ["structure search with the learned potential PET-MAD (52 atoms): 248 s on 16 vCPUs (AMD EPYC).", "r²SCAN relaxation in our DFT code (52 atoms): 35 s on 16 vCPUs (AMD EPYC).", "r²SCAN single point in our DFT code (52 atoms): 166 s on 16 vCPUs (AMD EPYC)."]}